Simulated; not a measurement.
{"formula": "MgCr4S8", "space_group": "F-43m", "property": "orbital make-up of the electronic states", "method": {"name": "r²SCAN, with Löwdin's projections of the states", "program": "our DFT code", "known_error": "In our tests on 61 crystals, our DFT code and VASP agreed within 0.05 eV on a centre and 1 point on a share nine times in ten, but another choice of orbitals often changes a share by 10 to 60% of itself, and typically moves a centre by 0.1 eV, or by 0.3 for an early metal's d and 0.7 for a metal's p."}, "notes": ["Our DFT code projects the states on free atoms' orbitals, made orthogonal by Löwdin's method, and our own script averages over energy, so counts and shares are approximate.", "A shell's centre is the mean energy of the middle 80% of its filled states, over all its element's atoms, and its marks are the means around their 10% and 90% points. Its count includes its share of the bonds, so a formally empty shell has one too.", "Energies are from the Fermi level, and states are counted down to −17 eV. A shell may have gaps between its marks, so its centre is a mean and needn't be a level. Weight in a distant band can pull a mark far out, and the centre too.", "Densities of states are of both spins, and are converged to about 5%, except beside narrow peaks and in dips. Those at the Fermi level are averaged over about 0.1 eV, so beside a steep edge they take in its tail.", "The rest of the states lies in shells that aren't named, such as most elements' outer s, or in no orbital, as between the atoms. Most metals' empty p shells aren't projected on, so their neighbours' counts and shares take in part of that weight.", "The remaining notes are on the crystal's structure and ground state.", "Without a U, r²SCAN can turn an insulating sulfide or selenide with moments into a metal, as r²SCAN did GaV₄S₈ in our tests, though most such metals had no gap in HSE06 either.", "r²SCAN can give a metal moments that are too large, or that the real one lacks, and can choose the wrong order."], "caution": "Some of these results are doubtful; see the notes after them.", "structure": {"cell": {"a": 9.926}, "sites": [["Mg", "4a", 0, 0, 0], ["Cr", "16e", 0.3817, 0.3817, 0.3817], ["S", "16e", 0.1383, 0.1383, 0.1383], ["S", "16e", 0.6197, 0.6197, 0.6197]], "relaxed_in": "r²SCAN", "starting_structure": "a calculated one from the Materials Project"}, "values": {"filled_shells": {"Cr 3d": {"electrons_per_atom": 4.7, "centre_eV": -2.31, "lower_mark_eV": -5.5, "upper_mark_eV": -0.7}, "S 3p": {"electrons_per_atom": 4.7, "centre_eV": -2.91, "lower_mark_eV": -4.8, "upper_mark_eV": -1.0}}, "states_at_the_fermi_level_per_eV_per_atom": 0.22, "mean_states_per_eV_per_atom_in_ranges_from_the_fermi_level": {"−1.5 to 0 eV": 0.72, "−0.3 to 0 eV": 0.25, "0 to 0.3 eV": 0.48, "0 to 1.5 eV": 0.1}, "shares_at_the_fermi_level_percent": {"S 3p": 62, "Cr 3d": 35, "the rest": 3}, "states_at_the_fermi_level_per_eV_per_atom_of_its_element": {"Cr 3d": 0.25, "S 3p": 0.22}}, "ground_state": {"method": "r²SCAN", "program": "our DFT code", "energy_above_hull_meV_per_atom": 81, "magnetic_order": "ferromagnetic"}, "notes_on_the_results": {"notes": ["Averaged over about 0.1 eV, the curve that gives the ranges' means has 0.462 at its own Fermi level, so the figures at the Fermi level depend much on how the states are smeared and sampled.", "Within 1.5 eV of the Fermi level the density of states, per eV and atom and averaged over about 0.1 eV, is highest (1.29) at −0.85 eV. Unaveraged, it is under 0.002, as in a gap or a very light band, from about +0.17 to +1.27 eV.", "The remaining notes are on the crystal's structure and ground state.", "The Cr ions lie on a symmetry axis and, by a rough count from the net moment, may have their d level partly filled, and no run started from a Jahn–Teller distortion that alternates from ion to ion. So r²SCAN could have missed a gap that needs such a distortion, or an order of the orbitals or charges."]}, "run_times": {"this_property": ["Our DFT code, r²SCAN single point with density of states (13 atoms, 6×6×6 k-mesh, 12×12×12 k-mesh for the density of states, spin-polarised): 36 s on 16 vCPUs (AMD EPYC)."]}}